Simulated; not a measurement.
{"formula": "ScNi4Ga", "space_group": "Cmmm", "property": "optical response and colour of a metal", "method": {"name": "r²SCAN", "program": "dft", "known_error": "In our tests on 21 metals, its reflectance near 633 nm missed the measured one by 4 percentage points in the median, but by 19 to 28 in copper, TiN and AuAl₂, and in an earlier test by 38 in VN."}, "notes": ["The spectrum is that of independent particles, without local fields or spin–orbit coupling. The free electrons' damping isn't calculated, but taken as 0.1 eV. The transitions between bands are smeared by 0.1 eV, and their lifetimes, which would smooth peaks and dips, are left out.", "A reflectance is a flat surface's at normal incidence, and the colour is that of its mirror reflection in daylight. They and ε are means over polarisations. The film is free-standing and has that mean ε, and the sunlight is AM1.5G. The sphere is far smaller than the wavelength, and a value for a range is a mean over photon energy.", "The lowest plasmon is taken as the first energy at which ε₁ rises through zero with an ε₂ under 2, or under 5 if that zero is sharp. The strongest peak of energy loss can lie far higher. Over 8 eV ε₁ often grazes zero, so the plasmon can be many eV wide, and another zero could have counted. Its energy hasn't been tested against measurement."], "caution": "The crystal's structure or ground state is in some doubt; see the notes after the results.", "structure": {"cell": {"a": 4.797, "b": 8.172, "c": 3.98}, "sites": [["Sc", "2a", 0, 0, 0], ["Ni", "4f", 0.25, 0.25, 0.5], ["Ni", "4i", 0, 0.3289, 0], ["Ga", "2c", 0.5, 0, 0.5]], "relaxed_in": "r²SCAN", "starting_structure": "a guess, made by putting other elements into another crystal's structure, and relaxing or resizing it with learned potentials"}, "values": {"unscreened_plasma_energy_of_free_electrons_eV": 4.04, "least_unscreened_plasma_energy_over_polarisations_eV": 3.87, "polarisation_of_plasmon_and_onset": "none, as they are those of the mean ε", "lowest_plasmon_eV": 13.81, "interband_onset_eV": null, "reflectance_percent": {"450 nm": 53, "550 nm": 60, "633 nm": 63, "650 nm": 63}, "permittivity_at_633_nm": {"ε1": -7.3, "ε2": 20}, "interband_ε2": {"0.5 eV": 100, "0.75 eV": 51, "1 eV": 40, "1.25 eV": 31, "1.5 eV": 25, "2 eV": 19, "3 eV": 12, "5 eV": 6.9}, "plasmonic_quality_−ε1/ε2_at_633_nm": 0.36, "colour_CIELAB": {"L*": 82, "a*": 1, "b*": 6, "C*": 6}, "sunlight_absorbed_by_an_opaque_piece_percent": 35, "daylight_through_a_10_nm_film_percent": 25, "width_of_hyperbolic_range_eV": 0.0, "absorption_of_a_small_sphere_in_water_um2_per_um3": {"400 to 700 nm": 18, "700 to 1350 nm": 4.5}, "mean_interband_ε2_from_800_to_2500_nm": 44}, "ground_state": {"method": "r²SCAN", "program": "dft", "energy_above_hull_meV_per_atom": 0, "magnetic_order": "none"}, "notes_on_the_results": {"notes": ["The free electrons' plasma energy is 4.04 eV (3.9 along a, 4.1 along b and 4.2 along c). The mean ε₁ first rises through zero at 7.54 eV, but with an ε₂ of 3.4 that is too damped to count as a plasmon. With such a loss a zero counts only if its width is under a fifth of its energy, and this one's width is 4.99 eV. The lowest zero that is sharp, or has little loss, is the plasmon at 13.81 eV.", "The mean ε₂ of the transitions between bands is already over 1 at 0.3 eV, the lowest energy that is looked at, so no onset is given. A clear window, in which it stays under 1 just above the plasmon, is looked for only where the plasmon lies under 5 eV.", "At 633 nm, depending on the polarisation, it reflects 66% along a, 61% along b and 62% along c, a contrast of 5 points.", "The absorption of a small sphere of it in water has no strong, clear peak between 0.5 and 5 eV, but rises to 73 μm² per μm³ by 5 eV. The sphere's plasmon needs ε₁ near −3.5 and a small ε₂.", "From 6.80 eV to 8 eV, the highest that is looked at, ε₁ is negative for one polarisation and positive for another, and that is the widest of several such stretches. But to count as hyperbolic it has to be larger in size than ε₂ in both, and no such range is 0.05 eV wide. Within that stretch it comes nearest at 7.28 eV, where ε is −0.09 + 3.2i along a, −1.4 + 3.0i along b and 1.1 + 3.8i along c.", "The remaining notes are on the crystal's structure and ground state.", "Learned potentials relaxed some other structures of this formula and put them higher, and DFT didn't calculate them, so one may still be lower."]}, "run_times": {"this_property": ["r²SCAN single point with independent-particle optics (6 atoms, 768 k-points, 192-point k-mesh for the optics, 100 bands, k·p interpolation between the k-points): 65 s on 4 vCPUs (AMD EPYC)."]}}